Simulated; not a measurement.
{"formula": "SrBiO2I", "space_group": "Cmcm", "property": "electronic permittivity and Born charges", "method": {"name": "HSE06 perturbation theory, with the ions held, on the structure from r²SCAN", "program": "dft", "known_error": "In our tests of HSE06 on 19 crystals without moments, the electronic permittivity was typically 2% from the measured one, and at worst 35% too low."}, "notes": ["Those differ slightly, which adds to the error of any difference between the runs, and can by itself fail a check.", "The indices and the reflectance, at normal incidence, hold well below the gap and above the vibrations, and the polarisability is by Clausius and Mossotti's relation. A single permittivity is a mean over directions, and the single index and the reflectance follow from the mean electronic permittivity. The principal indices are listed lowest first, and the birefringence is their spread.", "Tensors have x along a and y in the plane of a and b, and a Born tensor is that of the atom at its site's listed position, with a row for each direction of the field.", "The structure's stability wasn't tested in HSE06.", "The values leave out spin–orbit coupling.", "The remaining notes are on the crystal's structure and ground state.", "With spin–orbit coupling a gap in r²SCAN is usually too narrow, so it needn't be nearer the real one than the gap without."], "caution": "Some of these results are doubtful; see the notes after them.", "values": {"electronic_permittivity": 4.34, "refractive_index": 2.08, "principal_refractive_indices": [2.021, 2.067, 2.161], "birefringence": 0.14, "reflectance_below_the_gap": 0.124, "electronic_polarisability_Å3_per_formula_unit": 14.7, "electronic_permittivity_tensor": [[4.27, 0, 0], [0, 4.09, 0], [0, 0, 4.67]], "born_charges_e": [{"site": "Sr", "mean": 2.73, "tensor": [[3.2, 0, 0], [0, 2.45, 0], [0, 0, 2.54]]}, {"site": "Bi", "mean": 3.75, "tensor": [[3.14, 0, 0], [0, 3.02, 0], [0, 0, 5.09]]}, {"site": "O", "mean": -2.52, "tensor": [[-2.44, 0, 0], [0, -2.03, 0.49], [0, 1.07, -3.08]]}, {"site": "I", "mean": -1.45, "tensor": [[-1.46, 0, 0], [0, -1.42, 0], [0, 0, -1.46]]}]}, "structure": {"cell": {"a": 5.906, "b": 13.7, "c": 5.765}, "sites": [["Sr", "4c", 0, 0.093, 0.25], ["Bi", "4c", 0, 0.427, 0.25], ["O", "8e", 0.27, 0, 0], ["I", "4c", 0, 0.7558, 0.25]], "relaxed_in": "r²SCAN", "starting_structure": "a measured one from the Crystallography Open Database"}, "ground_state": {"method": "r²SCAN", "program": "dft", "energy_above_hull_meV_per_atom": 0, "magnetic_order": "none"}, "notes_on_the_results": {"notes": ["The field's k-mesh was a little too coarse. So HSE06's response is corrected by two thirds of the change that r²SCAN shows from that mesh to a converged one, since HSE06's electronic permittivity changed by about that share in our tests. Uncorrected, the mean electronic permittivity is 4.28.", "The remaining notes are on the crystal's structure and ground state.", "Without spin–orbit coupling, a wide gap in r²SCAN of an oxide of Bi is typically within about 10% of the measured edge of absorption."]}, "run_times": {"this_property": ["HSE06 single point (10 atoms, 16 k-points): 11 s on 16 vCPUs (AMD EPYC).", "HSE06 DFPT permittivity and Born charges with their ground state (10 atoms, 16 k-points): 9.1 min on 16 vCPUs (AMD EPYC).", "r²SCAN DFPT permittivity and Born charges with their ground state (10 atoms, 16 k-points): 99 s on 4 vCPUs (AMD EPYC).", "r²SCAN DFPT permittivity and Born charges with their ground state (10 atoms, 36 k-points, further k-points of its own for the field's response): 12 s on 16 vCPUs (AMD EPYC).", "Together these used 2.6 vCPU-hours."]}}